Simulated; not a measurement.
{"formula": "CsPb2Cl5", "space_group": "I4/mcm", "property": "band gap under pressure", "method": {"name": "r²SCAN+rVV10, from cells of slightly less and more volume with the shape and atoms relaxed, at 0 K", "program": "dft", "known_error": "In our tests of r²SCAN on nine mostly stiff crystals without moments, the gap's dE/d ln V was on average 1.0 eV from the measured one and its dE/dP 7 meV per GPa, though a soft crystal's error per GPa can be many times that."}, "notes": ["The slopes leave out spin–orbit coupling, which can change them.", "The remaining notes are on the crystal's structure and ground state.", "Without spin–orbit coupling, the gap in r²SCAN+rVV10 of a halide of Tl or Pb is typically about 10% too narrow.", "With spin–orbit coupling a gap in r²SCAN+rVV10 is usually too narrow, so it needn't be nearer the real one than the gap without."], "caution": "Some of these results are doubtful; see the notes after them.", "structure": {"cell": {"a": 8.083, "c": 14.506}, "sites": [["Cs", "4a", 0, 0, 0.25], ["Pb", "8h", 0.1651, 0.6651, 0], ["Cl", "4c", 0, 0, 0], ["Cl", "16l", 0.1537, 0.6537, 0.3725]], "relaxed_in": "r²SCAN+rVV10", "starting_structure": "a measured one from the Crystallography Open Database"}, "values": {"gap_slope_with_pressure_meV_per_GPa": -42.2, "gap_slope_with_log_volume_eV": 0.77, "least_direct_gap_slope_with_log_volume_eV": 0.18, "hydrostatic_bulk_modulus_GPa": 18.3}, "measured": ["The measured bulk modulus is 13.1 ± 0.7 GPa, at room temperature, by x-ray diffraction under pressure, on a single crystal (Stojkovski and Szafrański, Inorganic Chemistry, 2024).", "A bulk modulus that is fitted to volumes under pressure depends on how fast the fit lets it rise with pressure, and can be off by several per cent. At room temperature it also tends to lie below its value at 0 K.", "Measured: bulk modulus 13.1 GPa (tetragonal layered, single crystal, 300 K, high-pressure single-crystal X-ray diffraction)."], "ground_state": {"method": "r²SCAN+rVV10", "program": "dft", "energy_above_hull_meV_per_atom": 0, "band_gap_eV": 4.21, "band_gap_with_spin_orbit_eV": 3.46, "magnetic_order": "none"}, "notes_on_the_results": {"notes": ["With 2% less and more volume (steps of 0.02 in ln V), and the shape and atoms relaxed, the pressure changes by +0.39 and −0.34 GPa, which is a bulk modulus of 18.3 GPa. Each 1% of volume changes a by 0.14% and c by 0.72%.", "The r²SCAN+rVV10 gap changes by −16 meV when squeezed and by +15 meV when stretched, so dE/d ln V is 0.77 eV and dE/dP is −42.2 meV per GPa.", "The least direct gap changes by −4 meV when squeezed and by +3 meV when stretched, so its dE/d ln V is 0.18 eV and its dE/dP is −10.0 meV per GPa.", "A slope of under 1 eV in the volume is within the method's error, so even its sign is unsure."]}, "run_times": {"this_property": ["r²SCAN+rVV10 relaxation in a fixed cell, 5 runs (16 atoms, 5×5×5 k-mesh): from 9 s (1 step) to 28 s (4 steps) on 16 vCPUs (AMD EPYC), summing to 79 s.", "r²SCAN+rVV10 single point with band energies, 3 runs (16 atoms, 3×3×3 k-mesh, bands at 24 k-points): 9 to 10 s each on 16 vCPUs (AMD EPYC), summing to 29 s.", "Together these used 29 vCPU-minutes."]}}